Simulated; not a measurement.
{"formula": "AgCuIn2S4", "space_group": "I-42m", "property": "Raman spectrum", "method": {"name": "harmonic modes at Γ, from force constants, Born charges and Raman tensors by perturbation theory in r²SCAN, with Placzek's formula for a powder's areas at 532 nm and 300 K, off resonance", "program": "The DFT code, with our own scripts for the modes, their symmetries and their areas", "known_error": "In our tests on 40 insulators, half of 110 measured Raman lines were met within 1.4%, and nine in ten within 7%."}, "notes": ["Strongest means of largest area. Widths aren't calculated, and a narrow line may stand taller.", "Only a few kinds of bond are examined in naming a mode's motion, so it may also stretch others.", "Polar modes are given at their transverse frequencies, with only the Raman area that is scattered within about 15 cm⁻¹ of those. Their longitudinal and oblique waves scatter at other frequencies, and are left out of the lines, the total and the shares.", "Copper's filled 3d levels lie too high in r²SCAN, which often makes the gap far too narrow, so the electrons' response may be several times too large.", "Stability away from Γ wasn't calculated.", "The remaining notes are on the crystal's structure and ground state.", "r²SCAN puts Cu's and Ag's filled d levels too high, so such a compound's gap is typically 0.6 to 1.1 eV too narrow, and can close."], "caution": "Some of these results are doubtful; see the notes after them.", "structure": {"cell": {"a": 5.681, "c": 11.296}, "sites": [["Ag", "2a", 0, 0, 0], ["Cu", "2b", 0, 0, 0.5], ["In", "4d", 0, 0.5, 0.25], ["S", "8i", 0.2316, 0.2316, 0.3803]], "relaxed_in": "r²SCAN", "starting_structure": "a calculated one from the Alexandria database"}, "values": {"lines_allowed_by_symmetry": 14, "strongest_line_cm-1": null, "strongest_line_percent_of_area": null, "strongest_line_efficiency_1e-9_per_cm_per_sr": null, "total_efficiency_1e-9_per_cm_per_sr": null, "lines": [{"frequency_cm-1": 48, "symmetry": "E", "area_percent_of_strongest": null, "kinetic_energy_and_motion": "Ag 49%, In 34%"}, {"frequency_cm-1": 52, "symmetry": "B2", "area_percent_of_strongest": null, "kinetic_energy_and_motion": "Ag 65%, Cu 23%"}, {"frequency_cm-1": 74, "symmetry": "B1", "area_percent_of_strongest": null, "kinetic_energy_and_motion": "In 89%"}, {"frequency_cm-1": 84, "symmetry": "E", "area_percent_of_strongest": null, "kinetic_energy_and_motion": "Cu 49%, In 30%"}, {"frequency_cm-1": 133, "symmetry": "B2", "area_percent_of_strongest": null, "kinetic_energy_and_motion": "Cu 57%, In 20%"}, {"frequency_cm-1": 140, "symmetry": "E", "area_percent_of_strongest": null, "kinetic_energy_and_motion": "In 60%, Cu 21%"}, {"frequency_cm-1": 214, "symmetry": "E", "area_percent_of_strongest": null, "kinetic_energy_and_motion": "S 77%; stretches Cu–S"}, {"frequency_cm-1": 254, "symmetry": "A1", "area_percent_of_strongest": null, "kinetic_energy_and_motion": "S 100%"}, {"frequency_cm-1": 259, "symmetry": "B2", "area_percent_of_strongest": null, "kinetic_energy_and_motion": "S 77%, In 19%"}, {"frequency_cm-1": 286, "symmetry": "E", "area_percent_of_strongest": null, "kinetic_energy_and_motion": "S 83%, In 16%"}, {"frequency_cm-1": 295, "symmetry": "B2", "area_percent_of_strongest": null, "kinetic_energy_and_motion": "S 81%; stretches Cu–S"}, {"frequency_cm-1": 299, "symmetry": "A1", "area_percent_of_strongest": null, "kinetic_energy_and_motion": "S 100%"}, {"frequency_cm-1": 302, "symmetry": "E", "area_percent_of_strongest": null, "kinetic_energy_and_motion": "S 87%"}, {"frequency_cm-1": 325, "symmetry": "B1", "area_percent_of_strongest": null, "kinetic_energy_and_motion": "S 89%"}], "optical_modes_by_where_symmetry_allows_them": {"Raman": "2A1 + 2B1", "Raman and infrared": "4B2 + 6E", "neither Raman nor infrared": "A2"}, "mean_electronic_permittivity": 8.42}, "ground_state": {"method": "r²SCAN", "program": "dft", "energy_above_hull_meV_per_atom": 6, "magnetic_order": "none"}, "notes_on_the_results": {"notes": ["In r²SCAN the least direct gap is only 0.31 eV, under our limit of 0.7 eV, below which a response of third order depends strongly on the gap, and may not be converged. So the lines' areas are unsettled, and nothing that rests on them counts as a value.", "Its lines under 50 cm⁻¹ aren't counted among the strongest, in the shares or in the efficiencies. They lie close to the laser's own line, and their areas go nearly as the inverse square of an unsure frequency. As calculated, and in percent of the strongest line above 50 cm⁻¹, the area is 3 at 48 cm⁻¹.", "By the unsettled areas, the line of largest area above 50 cm⁻¹, at 299 cm⁻¹ and of symmetry A1, has an efficiency of 38547 × 10⁻⁹ per cm and steradian, and 67% of the area of all the transverse lines above 50 cm⁻¹. Together, they have 57479 × 10⁻⁹ per cm and steradian.", "In the vibration at 299 cm⁻¹, with the largest move of an atom taken as 0.1 Å, the first-order changes of length include +0.08 Å for Cu–S (2.30 Å long), −0.06 Å for In–S (2.49 Å long) and +0.02 Å for Ag–S (2.55 Å long).", "With a least direct gap of only 0.31 eV in r²SCAN, the Raman strengths are rough, and in our test a gap of 1.2 eV gave ZnO the wrong strongest line. They grow fast as a gap narrows, so any error in the gap shows in them, and a laser of 2.33 eV that is near the real gap, or above it, gives other strengths, by resonance."]}, "run_times": {"this_property": ["r²SCAN DFPT Γ-point phonons, permittivity and Born charges with their ground state (8 atoms, 200 k-points, 10×10×10 k-mesh for the density and further k-points of its own for the field's response): 81 s on 16 vCPUs (AMD EPYC).", "r²SCAN DFPT Raman tensors and χ⁽²⁾ with their ground state (8 atoms, 4×4×4 k-mesh, 8×8×8 k-mesh for the density and further k-points of its own for the field's response): 3.5 min on 16 vCPUs (AMD EPYC).", "Together these used 78 vCPU-minutes."]}}